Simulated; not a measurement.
{"formula": "Na3Y(CO3)3", "space_group": "Ama2", "property": "band gap", "method": {"name": "HSE06, without phonons or spin–orbit coupling, but for the values that name the coupling", "program": "dft"}, "notes": ["Whether the gap is direct is left open, since the calculated cell is nearly 2 copies of a smaller one, whose bands it folds together."], "structure": {"cell": {"a": 9.85, "b": 10.883, "c": 7.03}, "sites": [["Na", "4a", 0, 0, 0], ["Na", "4b", 0.25, 0.0189, 0.3154], ["Na", "4b", 0.25, 0.2967, 0.4292], ["Y", "4b", 0.25, 0.2281, 0.9279], ["C", "4b", 0.25, 0.0129, 0.7019], ["C", "8c", 0.0016, 0.293, 0.7553], ["O", "4b", 0.25, 0.0116, 0.888], ["O", "4b", 0.25, 0.1183, 0.6208], ["O", "4b", 0.25, 0.4126, 0.1079], ["O", "8c", 0.0135, 0.191, 0.8434], ["O", "8c", 0.1099, 0.3586, 0.732], ["O", "8c", 0.1139, 0.1686, 0.1957]], "relaxed_in": "r²SCAN", "starting_structure": "a measured one from the Crystallography Open Database"}, "values": {"band_gap_eV": 6.92, "gap_type": null, "least_direct_gap_eV": null, "band_gap_with_spin_orbit_eV": 6.92}, "ground_state": {"method": "r²SCAN", "program": "dft", "energy_above_hull_meV_per_atom": 0, "band_gap_eV": 5.71, "magnetic_order": "none"}, "notes_on_the_results": {"notes": ["Spin–orbit coupling doesn't change the gap in r²SCAN on this structure, and so is taken not to change HSE06's."], "on_the_method": {"known_error": "In our tests on 19 crystals other than halides to which it gave over 6 eV, HSE06 missed the measured gap, mostly an edge of absorption, by 0.65 eV on average, and was usually too narrow."}}, "run_times": {"this_property": ["HSE06 single point with band energies (32 atoms, 18 k-points, bands at 5 k-points): 56 s on 16 vCPUs (AMD EPYC).", "r²SCAN+SOC single point with band energies (32 atoms, 32 k-points, with a search for the band edges over many further k-points): 97 s on 16 vCPUs (AMD EPYC).", "Together these used 41 vCPU-minutes.", "Of these, the runs added for a study of the band edges with spin–orbit coupling (methods run: r²SCAN+SOC) used 26 vCPU-minutes.", "A calculation may also rest on runs that weren't added for it."]}}